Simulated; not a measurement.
{"formula": "Ba2Zn2AsPO", "space_group": "Cm", "property": "effective masses", "method": {"name": "r²SCAN without spin–orbit coupling or phonons, as the bare bands' conductivity masses, averaged over each edge's carriers at 300 K", "program": "The DFT code and BoltzTraP2 26.3.1", "known_error": "In our tests against HSE06 with spin–orbit coupling, r²SCAN's mean masses were 8% off for the electrons of 12 semiconductors and 13% off for the holes of nine, which were mostly too light."}, "notes": ["A carrier's mass is the harmonic mean over directions.", "The distance to the next band is the least at one k-point, among the states within 0.1 eV of the edge.", "Coordinates of k are in the reciprocal axes of the conventional cell.", "The remaining notes are on the crystal's structure and ground state.", "The gap of an oxide of Zn, Cd, In or tetravalent Sn in r²SCAN is often half the real one."], "caution": "Some of these results are doubtful; see the notes after them.", "values": {"electron_mass_mₑ": 0.33, "electron_masses_by_direction_mₑ": {"along b": 0.16, "at 9° from c": 0.6, "at 9° from the normal to the bc plane": 0.94}, "electron_density_of_states_mass_mₑ": 0.43, "effective_density_of_conduction_states_at_300_K_per_cm3": 7.2e+18, "conduction_bottom_at": "zone-boundary point k = (1, 0, 0)", "distance_to_the_next_conduction_band_eV": 1.09, "hole_mass_mₑ": 0.63, "hole_masses_by_direction_mₑ": {"along b": 0.28, "at 3° from the normal to the ab plane": 1.3, "at 3° from a": 2.3}, "hole_density_of_states_mass_mₑ": 1.5, "effective_density_of_valence_states_at_300_K_per_cm3": 4.8e+19, "valence_top_at": "Γ", "distance_to_the_next_valence_band_eV": 0.0}, "structure": {"cell": {"a": 12.127, "b": 4.076, "c": 7.43, "beta": 122.44}, "sites": [["Ba", "2a", 0, 0, 0], ["Ba", "2a", 0.0906, 0, 0.5762], ["Zn", "2a", 0.3505, 0, 0.1974], ["Zn", "2a", 0.7364, 0, 0.3608], ["As", "2a", 0.355, 0, 0.5588], ["P", "2a", 0.7386, 0, 0.023], ["O", "2a", 0.5437, 0, 0.2831]], "relaxed_in": "r²SCAN", "starting_structure": "a calculated one from the Open Quantum Materials Database"}, "ground_state": {"method": "r²SCAN", "program": "dft", "energy_above_hull_meV_per_atom": 37, "magnetic_order": "none"}, "notes_on_the_results": {"notes": ["HSE06 puts the valence top at zone-boundary point k = (1, 0, 0), so the holes' masses may differ from these."]}, "run_times": {"this_property": ["r²SCAN single point with band energies (7 atoms, 60 k-points, bands at 94 k-points): 25 s on 4 vCPUs (AMD EPYC).", "r²SCAN single point with band energies, 4 runs (7 atoms, 60 k-points): from 11 s (bands at 320 k-points) to 12 s (bands at 258 k-points) on 16 vCPUs (AMD EPYC), summing to 46 s.", "BoltzTraP2, band interpolation and Boltzmann transport (7 atoms, 4 bands, 606 irreducible k-points): 9 s on 4 vCPUs (AMD EPYC).", "Together these used 15 vCPU-minutes."]}}